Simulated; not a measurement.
{"material": "amorphous SiO₂/largely crystalline HfO₂ with an oxide layer of 50% Nb and 50% Tb", "family": "dipole layers between amorphous silica and largely crystalline hafnia", "design": {"dopant": "Nb", "codopant": "Tb", "share": 50}, "added_cations_1e14_per_cm2": {"Nb": 3.63, "Tb": 3.63}, "method": "Learned potentials made this structure. NEP89 quenched the two films, and PET-MAD relaxed them, and then, with every mass set to 25 u, melted the middle of the stack at 5000 K, held it at 3200 K for 4.5 ps, cooled it to 1400 K in 9 ps and then to 100 K, and relaxed it. r²SCAN in our DFT code at 500 eV (PAW, Γ point, dipole correction) then relaxed it for up to 12 steps, towards 0.12 eV/Å. Atoms tagged 0 stayed where the potentials put them, and those tagged 2 moved as one body. The undoped stacks' and crystalline oxides' values were calculated beforehand in our DFT code, with the same PAW files. A threshold shift is the vacuum step of a blank, which is the same stack with a layer of HfO₂, less this stack's. The learned potential is poor for open 4f shells, so it melted Y in place of Tb, and only the DFT relaxation tells the two apart. There Tb is trivalent, with its 4f electrons held in the core, so their levels are left out of the gap.", "check_against_measurements": "This method missed its check: for six elements, differences between mean shifts were 0.32 V off, where 0.25 was allowed and predicting no change gives 0.44. That supports a large change's direction, and not its size. The other quantities are unchecked. No measured shift was compared for Nb. No measured shift was compared for Tb.", "limits": "There is no silicon channel, gate metal or fixed charge, and the layer was put at the interface by hand. The potentials have no explicit long-range electrostatics. PET-MAD's energies favour large dipoles more than r²SCAN's do, so it probably exaggerates differences between layers. The slab's free faces can set its gap. The melt's height is fixed by an assumed volume for each oxide, which the added thickness mostly repeats.", "note": "This is one small glass. Its step scatters from glass to glass by 0.6 to 1.2 V, depending on the layer, so only the mean of many is a prediction. A state's shares are as our DFT code divides it among the atoms, and another division would give other shares.", "caution": "Some of these results are doubtful; see the notes after them.", "zero_of_the_shifts": "The blank only adds HfO₂ to HfO₂, which should shift nothing, yet its vacuum step lies 0.26 ± 0.05 V from that of the stack with no layer, for an unknown cause. So the zero of these shifts is unsure by about that much, and those from the blank were mostly more negative than the measured ones. This layer's mean shift is negative from the blank and positive from the stack with no layer, so the calculation doesn't show which way it moves a threshold.", "threshold_shift_of_all_cells_V": {"mean": -0.138, "standard_error": 0.072, "cells": 128, "mean_from_the_stack_with_no_layer": 0.127}, "r2SCAN": {"vacuum_step_hafnia_less_silica_eV": -1.951, "slab_gap_eV": 3.04, "highest_filled_state_shares": {"O": 0.94, "Si": 0.04, "Hf": 0.0, "Nb": 0.0, "Tb": 0.02}, "lowest_empty_state_shares": {"O": 0.32, "Si": 0.0, "Hf": 0.06, "Nb": 0.62, "Tb": 0.01}, "threshold_shift_V": 0.027, "largest_force_left_eV_per_angstrom": 0.109, "dopants": {"Nb": {"effective_coordination_number": 4.76, "oxygen_bond_angstrom": 1.927, "share_of_its_oxygens_on_Si": 0.21, "share_of_its_oxygens_on_Hf": 0.68}, "Tb": {"effective_coordination_number": 6.15, "oxygen_bond_angstrom": 2.301, "share_of_its_oxygens_on_Si": 0.41, "share_of_its_oxygens_on_Hf": 0.64}}, "Si_O_Si_bridges": 41, "oxygens_on_one_Si": 14, "O_O_bonds": 0}, "structure_from_the_learned_potentials": {"cell_angstrom": [10.5, 10.5, 29.0], "elements": "O O O O O Si O Si O O O O Si O Si O Si O Si O O O O Si O Si Si Si O Si O O O Si O Si Si O Si Si O O Si O O Si O Si O O O O O O O Si Si O O O O Si O O O O O O Si O O Si O O O O Hf O Hf Hf Hf Hf O O O O O O O Hf O O O O O O Hf O Hf Hf O O O O O O Hf O O O O Hf O Hf O O O Hf O Hf O O O O Hf O O O O O Hf Hf Hf O O Hf Hf O O Hf O Hf Hf Hf Nb Nb O Tb O O O O O O O Tb Tb O O O O Nb O Tb O Nb O O", "tags": "111010001010100110011111111010010001111111010010001100111010000001000010112111222221212221211121221211112122112121212222221122122212111112112112111111111111111111111111", "positions_angstrom": [[4.24, 1.894, 10.083], [2.621, 7.491, 9.534], [4.804, 7.205, 10.939], [7.817, 4.798, 7.824], [2.72, 5.934, 11.647], [1.522, 1.25, 6.073], [5.402, 3.393, 7.567], [4.64, 0.647, 6.204], [5.1, 0.844, 12.292], [2.52, 8.545, 5.253], [3.982, 4.984, 9.537], [1.077, 5.396, 6.554], [4.412, 0.476, 9.262], [9.558, 6.74, 7.785], [8.636, 4.002, 6.668], [9.26, 1.202, 9.148], [5.513, 7.44, 12.37], [3.071, 0.876, 5.959], [10.462, 2.067, 8.426], [6.908, 6.676, 12.296], [10.071, 0.299, 11.455], [9.384, 6.138, 12.108], [4.025, 5.147, 18.351], [10.311, 3.804, 10.61], [0.582, 4.362, 11.875], [9.559, 6.828, 15.564], [6.104, 10.32, 11.499], [1.106, 8.886, 5.97], [8.457, 7.861, 14.975], [4.436, 5.568, 5.572], [0.708, 10.421, 5.51], [0.699, 2.85, 9.641], [4.964, 9.688, 5.571], [10.241, 6.297, 6.366], [1.336, 2.779, 5.468], [9.856, 9.577, 12.523], [3.525, 6.367, 10.365], [7.49, 0.629, 11.216], [6.254, 3.55, 13.436], [8.949, 1.211, 10.763], [5.929, 9.03, 12.465], [9.634, 4.891, 9.635], [2.011, 4.146, 6.1], [3.093, 2.438, 12.533], [1.316, 8.785, 7.597], [4.153, 4.334, 8.052], [0.688, 8.724, 12.683], [5.995, 3.208, 6.043], [0.04, 7.7, 5.588], [4.352, 5.691, 7.193], [2.889, 6.401, 16.214], [8.675, 8.636, 11.817], [7.597, 3.036, 5.937], [9.241, 5.176, 5.698], [2.988, 10.191, 9.208], [4.427, 2.208, 11.674], [8.258, 7.079, 11.504], [9.753, 3.099, 7.409], [7.957, 6.802, 9.882], [5.626, 4.54, 5.178], [3.855, 8.33, 7.492], [4.02, 8.399, 5.862], [4.667, 7.1, 5.126], [5.421, 1.825, 5.439], [1.115, 1.322, 7.618], [5.468, 10.036, 10.046], [2.792, 3.655, 7.453], [5.012, 0.698, 7.788], [2.661, 8.774, 8.514], [3.067, 4.83, 5.058], [4.669, 6.864, 13.693], [8.626, 5.834, 8.754], [4.113, 10.447, 18.222], [2.248, 5.317, 20.219], [2.22, 1.774, 23.941], [4.081, 2.502, 18.246], [3.967, 9.171, 19.732], [5.702, 0.008, 20.272], [7.47, 8.171, 23.514], [2.218, 5.585, 22.418], [0.469, 8.172, 23.516], [0.47, 2.921, 23.516], [7.47, 6.698, 22.126], [2.768, 4.171, 14.864], [0.469, 9.423, 21.932], [6.752, 2.023, 13.88], [0.47, 1.45, 22.126], [5.72, 7.026, 23.94], [0.47, 4.173, 21.933], [5.678, 6.473, 18.564], [9.217, 9.465, 23.887], [5.788, 7.967, 20.021], [0.102, 6.122, 14.551], [1.92, 7.994, 19.436], [9.218, 1.774, 23.94], [6.419, 9.775, 15.462], [3.97, 8.171, 23.517], [7.468, 1.449, 22.126], [5.686, 1.295, 18.572], [5.718, 5.585, 22.418], [5.619, 5.919, 16.392], [9.294, 8.031, 19.667], [9.044, 2.908, 15.352], [9.974, 7.727, 16.921], [2.219, 7.025, 23.942], [0.637, 2.444, 13.755], [5.718, 0.336, 22.415], [9.219, 7.024, 23.941], [5.738, 5.28, 20.277], [2.114, 2.804, 19.862], [3.967, 4.171, 21.935], [0.473, 9.252, 19.879], [7.469, 9.422, 21.93], [2.414, 6.378, 18.314], [3.967, 9.421, 21.933], [9.25, 2.706, 20.164], [2.217, 9.466, 23.89], [2.218, 0.336, 22.416], [0.469, 6.699, 22.127], [9.219, 0.336, 22.415], [5.719, 1.775, 23.941], [5.718, 4.217, 23.892], [9.128, 0.094, 20.258], [0.501, 5.466, 18.303], [7.469, 2.921, 23.516], [3.969, 1.449, 22.127], [9.179, 5.29, 20.205], [3.969, 6.698, 22.13], [7.467, 4.172, 21.933], [2.216, 4.216, 23.893], [7.486, 3.826, 19.899], [9.219, 5.585, 22.417], [7.438, 9.085, 19.826], [9.109, 2.791, 11.261], [7.647, 2.454, 18.25], [10.116, 1.283, 15.185], [3.938, 3.799, 19.83], [9.218, 4.214, 23.889], [0.107, 2.564, 18.144], [8.04, 9.133, 16.474], [5.72, 9.467, 23.889], [0.47, 3.972, 19.786], [9.116, 6.381, 18.356], [3.969, 2.92, 23.517], [4.238, 5.701, 15.179], [2.417, 2.466, 14.346], [0.335, 0.041, 18.41], [2.225, 1.306, 18.184], [5.484, 3.425, 12.012], [3.854, 1.107, 14.789], [9.092, 0.376, 16.669], [5.772, 2.715, 20.071], [7.347, 10.34, 18.281], [9.477, 10.375, 13.922], [4.058, 7.677, 18.294], [9.636, 4.23, 13.545], [0.972, 6.642, 12.521], [1.55, 1.486, 15.909], [5.996, 1.826, 16.498], [8.821, 5.588, 16.354], [7.518, 4.461, 13.722], [9.268, 1.331, 18.655], [7.388, 7.744, 17.95], [7.306, 3.971, 16.221], [2.268, 10.433, 20.263], [5.679, 0.909, 14.962], [5.274, 3.977, 14.68], [7.38, 5.102, 18.315]]}, "structure_after_r2SCAN": {"cell_angstrom": [10.5, 10.5, 29.0], "elements": "O O O O O Si O Si O O O O Si O Si O Si O Si O O O O Si O Si Si Si O Si O O O Si O Si Si O Si Si O O Si O O Si O Si O O O O O O O Si Si O O O O Si O O O O O O Si O O Si O O O O Hf O Hf Hf Hf Hf O O O O O O O Hf O O O O O O Hf O Hf Hf O O O O O O Hf O O O O Hf O Hf O O O Hf O Hf O O O O Hf O O O O O Hf Hf Hf O O Hf Hf O O Hf O Hf Hf Hf Nb Nb O Tb O O O O O O O Tb Tb O O O O Nb O Tb O Nb O O", "tags": "111010001010100110011111111010010001111111010010001100111010000001000010112111222221212221211121221211112122112121212222221122122212111112112112111111111111111111111111", "positions_angstrom": [[4.232, 1.868, 10.03], [2.62, 7.488, 9.542], [4.821, 7.198, 10.901], [7.817, 4.798, 7.824], [2.769, 5.897, 11.647], [1.522, 1.25, 6.073], [5.402, 3.393, 7.567], [4.64, 0.647, 6.204], [5.097, 0.803, 12.242], [2.52, 8.545, 5.253], [3.993, 4.973, 9.535], [1.077, 5.396, 6.554], [4.402, 0.447, 9.238], [9.558, 6.74, 7.785], [8.636, 4.002, 6.668], [9.239, 1.207, 9.108], [5.506, 7.414, 12.342], [3.071, 0.876, 5.959], [10.462, 2.067, 8.426], [6.897, 6.644, 12.304], [10.063, 0.247, 11.358], [9.364, 6.077, 12.089], [3.944, 4.833, 18.145], [10.309, 3.79, 10.596], [0.605, 4.324, 11.854], [9.597, 6.673, 15.485], [6.113, 10.282, 11.441], [1.106, 8.886, 5.97], [8.559, 7.743, 14.856], [4.436, 5.568, 5.572], [0.708, 10.421, 5.51], [0.702, 2.836, 9.638], [4.964, 9.688, 5.571], [10.241, 6.297, 6.366], [1.336, 2.779, 5.468], [9.845, 9.525, 12.42], [3.537, 6.354, 10.35], [7.485, 0.608, 11.173], [6.266, 3.451, 13.309], [8.942, 1.194, 10.718], [5.929, 9.011, 12.433], [9.642, 4.89, 9.629], [2.011, 4.146, 6.1], [3.11, 2.421, 12.464], [1.316, 8.785, 7.597], [4.153, 4.334, 8.052], [0.692, 8.706, 12.599], [5.995, 3.208, 6.043], [0.04, 7.7, 5.588], [4.352, 5.691, 7.193], [2.828, 6.244, 16.052], [8.664, 8.582, 11.738], [7.597, 3.036, 5.937], [9.241, 5.176, 5.698], [2.971, 10.186, 9.214], [4.431, 2.175, 11.604], [8.241, 7.021, 11.49], [9.753, 3.099, 7.409], [7.918, 6.767, 9.877], [5.626, 4.54, 5.178], [3.855, 8.33, 7.492], [4.02, 8.399, 5.862], [4.667, 7.1, 5.126], [5.421, 1.825, 5.439], [1.115, 1.322, 7.618], [5.46, 9.996, 10.006], [2.792, 3.655, 7.453], [5.012, 0.698, 7.788], [2.661, 8.774, 8.514], [3.067, 4.83, 5.058], [4.646, 6.839, 13.643], [8.626, 5.834, 8.754], [4.062, 10.115, 18.042], [2.178, 4.961, 20.031], [2.145, 1.392, 23.749], [4.01, 2.19, 18.054], [3.897, 8.844, 19.552], [5.631, -0.336, 20.081], [7.395, 7.789, 23.322], [2.143, 5.203, 22.227], [0.394, 7.79, 23.325], [0.395, 2.539, 23.324], [7.395, 6.316, 21.934], [2.728, 3.987, 14.845], [0.394, 9.041, 21.74], [6.752, 1.941, 13.816], [0.395, 1.068, 21.935], [5.646, 6.644, 23.748], [0.395, 3.791, 21.742], [5.607, 6.168, 18.386], [9.142, 9.083, 23.696], [5.723, 7.625, 19.857], [0.18, 6.0, 14.499], [1.826, 7.643, 19.258], [9.143, 1.392, 23.748], [6.338, 9.568, 15.297], [3.895, 7.789, 23.326], [7.393, 1.067, 21.934], [5.61, 0.987, 18.378], [5.644, 5.203, 22.226], [5.55, 5.73, 16.239], [9.204, 7.685, 19.536], [9.047, 2.758, 15.276], [10.016, 7.456, 16.887], [2.144, 6.643, 23.751], [0.62, 2.283, 13.646], [5.643, -0.046, 22.224], [9.144, 6.642, 23.75], [5.663, 4.926, 20.078], [2.048, 2.457, 19.679], [3.892, 3.789, 21.743], [0.389, 8.9, 19.682], [7.394, 9.04, 21.739], [2.326, 6.059, 18.118], [3.892, 9.039, 21.741], [9.171, 2.357, 19.998], [2.142, 9.084, 23.699], [2.144, -0.046, 22.225], [0.395, 6.317, 21.935], [9.144, -0.046, 22.223], [5.644, 1.393, 23.749], [5.644, 3.835, 23.701], [9.051, -0.251, 20.082], [0.428, 5.114, 18.12], [7.394, 2.539, 23.325], [3.894, 1.067, 21.936], [9.107, 4.936, 20.016], [3.894, 6.316, 21.938], [7.392, 3.79, 21.741], [2.141, 3.834, 23.702], [7.408, 3.5, 19.697], [9.144, 5.203, 22.226], [7.36, 8.75, 19.642], [9.111, 2.764, 11.243], [7.572, 2.15, 18.078], [10.09, 1.134, 15.088], [3.863, 3.476, 19.628], [9.144, 3.832, 23.698], [0.033, 2.232, 17.966], [7.929, 8.946, 16.309], [5.645, 9.085, 23.698], [0.401, 3.621, 19.59], [9.06, 6.076, 18.194], [3.894, 2.538, 23.326], [4.179, 5.558, 15.021], [2.391, 2.306, 14.254], [0.236, -0.303, 18.22], [2.159, 0.959, 18.005], [5.54, 3.351, 11.866], [3.797, 0.906, 14.638], [9.005, 0.163, 16.5], [5.698, 2.373, 19.884], [7.301, 10.06, 18.123], [9.402, 10.296, 13.798], [3.977, 7.354, 18.154], [9.663, 4.144, 13.538], [0.973, 6.605, 12.477], [1.517, 1.272, 15.786], [5.903, 1.58, 16.31], [8.775, 5.411, 16.151], [7.517, 4.356, 13.643], [9.189, 1.0, 18.496], [7.322, 7.477, 17.774], [7.233, 3.728, 16.038], [2.188, 10.079, 20.07], [5.622, 0.708, 14.735], [5.214, 3.852, 14.492], [7.321, 4.81, 18.121]]}, "notes_on_the_results": {"known_limit": "Where our DFT code holds a lanthanide's 4f shell in the core, it uses pslibrary's PAW files with an added f projector. That projector was set by agreement with VASP, so a repeat in VASP isn't wholly independent. "}, "run_times": ["melt and quench of 2 cells with the learned potential PET-MAD, 64 runs (168 atoms): 2,110 to 5,756 s each on 4 vCPUs (AMD EPYC, Intel Xeon).", "r²SCAN relaxation in our DFT code, 128 runs (168 atoms): 141 to 1,227 s each on 16 vCPUs (AMD EPYC, Intel Xeon).", "HSE06 single point in our DFT code, 4 runs (168 atoms): 643 to 1,823 s each on 16 vCPUs (AMD EPYC, Intel Xeon)."]}